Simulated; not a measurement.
{"formula": "Hf3Mo2Au", "space_group": "P4/mmm", "property": "Mössbauer parameters", "of": {"nucleus": "197Au"}, "method": {"name": "r²SCAN", "program": "dft", "known_error": "Those of linear gold(I) were 11 to 38% too small, and those of square-planar gold(III) up to 1.9 mm/s off, most of all where the measured one is near zero."}, "notes": ["Spin–orbit coupling is left out, which can move the gradients at and beside Hf and Au. In our tests it moved some heavy elements' by next to nothing, and Bi's in Bi₂Se₃ by over half.", "The line was fitted to shifts from −1.47 to +2.45 mm/s, so one outside that range may be further off."], "structure": {"cell": {"a": 3.361, "c": 9.851}, "sites": [["Hf", "1a", 0, 0, 0], ["Hf", "2g", 0, 0, 0.3214], ["Mo", "2h", 0.5, 0.5, 0.1699], ["Au", "1d", 0.5, 0.5, 0.5]], "relaxed_in": "r²SCAN", "starting_structure": "a calculated one from the Alexandria database"}, "values": {"sites": {"Au": {"isomer_shift_mm_per_s": null, "quadrupole_splitting_mm_per_s": -3.01, "Vzz_1e21_V_per_m2": -28.4, "asymmetry": 0, "Vzz_axis": "along c (towards a neighbouring Mo)"}}}, "ground_state": {"method": "r²SCAN", "program": "dft", "energy_above_hull_meV_per_atom": 70, "magnetic_order": "none"}, "notes_on_the_results": {"notes": ["The parameters are for atoms at rest. Velocities are for the γ ray of 77.3 keV. The splitting has the sign of eQVzz, for the ground level's tabulated quadrupole moment Q of +547 mb (Stone, IAEA, INDC(NDS)-0833, 2021).", "At Au the isomer shift comes out as +5.65 mm/s.", "By Löwdin's projections in the DFT code, Au's d orbitals hold 9.51 electrons, and dxy + dx²−y² − (dxz + dyz)/2 − dz² is +0.04, with z along the axis of Vzz. These counts move charge from anions to cations, so they compare only between sites with like neighbours, and to about 0.03 electron. A positive imbalance makes Vzz more positive, but uneven p orbitals, which aren't counted, often outweigh it.", "The isomer shift is against a source in Pt, from the density at the nucleus by a straight line that is fitted to the measured shifts of 12 sites. It misses those by nearly a fifth of their range, so the shift isn't given as a value."]}, "run_times": {"this_property": ["r²SCAN single point with electric field gradients (6 atoms, 3,468 k-points): 3.5 min on 4 vCPUs (Intel Xeon).", "r²SCAN single point with electric field gradients on a coarser k-mesh as a check (6 atoms, 1,800 k-points): 1.9 min on 4 vCPUs (Intel Xeon).", "r²SCAN single point (6 atoms, 768 k-points): 25 s on 4 vCPUs (AMD EPYC).", "Together these used 23 vCPU-minutes."]}}